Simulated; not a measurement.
{"step": "Co(iPr-amd)* → Co(CH3CH(CH3)NC(CH2)NCH(CH3)CH3)* + H*", "abbreviations": {"iPr-amd": "N,N'-diisopropylacetamidinate, C8H17N2"}, "face": "CoSi₂(110)", "about": "Part of a network of reactions for the thermal atomic layer deposition of CoSi2 on itself. The slab was cut from the crystal at rev-vdW-DF2's lattice (a = 5.349 Å), and is 7.6 Å thick, with its lowest 60% of atoms held and Co and Si outermost. In rev-vdW-DF2 its surface energy is 16% above that of the lowest face that was tried, (111), at chemical potentials midway between those of the film's equilibria with its two neighbouring solids. In rev-vdW-DF2's tests of this slab with Cl, CO and an adatom, a finer k-mesh than the energies' moved an energy of adsorption by up to 0.03 eV (1.8%), a wider cell (where the site was the same) by 0.02 eV (1.3%), and more held layers by 0.03 eV (1.8%), where the percentages are of those energies' mean size.", "method": "Plane-wave PAW DFT in our DFT code. rev-vdW-DF2 made the structures and vibrations, from starts that learned potentials proposed, and r²SCAN+rVV10, optB88-vdW and RPBE are single points on those structures. optB88-vdW is close kin to rev-vdW-DF2, so their agreement shows little, and RPBE has no dispersion, so it binds large fragments too weakly. A star marks what is adsorbed. Each fragment is alone in its cell on a clean face, where a film that grows is crowded and rough. Energies are electronic, with no zero-point energy unless they say so. The slab is Co40Si80, with its lowest 72 atoms held, in a cell of 1.62 nm² by 25 Å, with a dipole correction. Its k-mesh is 2×2 shifted for structures and 2×2 shifted for energies, which are extrapolated from a Gaussian smearing of 0.2 eV. Each energy had a search for lower electronic states. rev-vdW-DF2's also tested for a magnet, and the other methods have spin only where it found one. Wavenumbers are with the slab held still, so by the reduced mass the stretch of a bond to one of its atoms is too low, by up to about half where that atom is much the lighter. Reactants and products are each at their lowest found, and apart, from runs that aren't among those timed here. Atoms count as bonded within 1.22 times the sum of their covalent radii plus 0.1 Å, and hollows of different stacking aren't told apart.", "search": "The learned potential PET-MAD began 18 scans and 40 guesses with the bonds half made, and refined the lowest, which it also tried at 24 other places. Another learned potential climbed from 32 copies of the lowest tops. DFT tried 4 of the lowest paths, and a lower one may exist. Moves between sites and conformers are taken to be faster than the step. One calculator jumped between all these structures, which is the likely cause of any warning on its trajectory's energy.", "known_errors": ["Against 15 barriers of small molecules on Ru, Rh, Ir and NiAl, derived from measurements (three are those of functionals that match molecular beams, one of them RPBE), the mean absolute error was 0.41 eV (46% of the mean size) in rev-vdW-DF2, 0.50 (55%) in r²SCAN+rVV10, 0.35 (39%) in optB88-vdW and 0.16 (18%) in RPBE. On average rev-vdW-DF2 put the 7 from the gas 0.56 eV (77%) too low, the 5 splittings on the surface 0.29 eV (31%) too low and the 3 recombinations 0.28 eV (22%) too high. In rev-vdW-DF2, 29 differences between them of over 0.2 eV (0.87 on average) were 58% off, and 86% had the right sign. So rev-vdW-DF2 missed our pass mark (0.2 eV and 25%, with differences under 50% off and 85% right in sign). RPBE met it. Trends between faces are barely tested. No measured case had a halogen, a precursor or a large ligand, or was on Mo or a silicide.", "In all 26 whole reactions that were checked against tabulated enthalpies (of metal halides, carbonyls and RuO₄), all four methods put the way from the gaseous precursor to the film too far uphill, by a mean 1.6 to 1.9 eV a molecule (47% to 57% of the mean size). Their spread doesn't show this error, and how it's shared among the steps is unknown.", "A random 162 steps were searched again on PET-MAD alone, about three times as hard and from another seed. In rev-vdW-DF2 its top was over 0.1 eV lower (about 14% of a typical barrier) in 24, and that much higher in 11. Only 10 of the lower ones were converged saddles that lead to the products, and those were at most 0.5 eV lower.", "As a test of the program alone, VASP made r²SCAN+rVV10 single points on the same structures for 1099 steps of smaller fragments without spin. Its barriers differed from our DFT code's by a mean 0.004 eV (0.6% of their mean size), and by at most 0.03."], "outcome": "The top is a saddle that was converged on DFT's forces, with a negative curvature along its mode. DFT relaxations from its two sides gave the structures before and after it. Those could stop at 0.05 eV/Å, so either may be a shelf and no true minimum.", "top_above_the_reactants_eV": {"rev-vdW-DF2": 1.66, "r²SCAN+rVV10": 1.68, "optB88-vdW": 1.77, "RPBE": 1.98, "range": "0.32 eV, 18% of their mean size (0.11 eV without RPBE)"}, "reaction_energy_eV": {"rev-vdW-DF2": 0.47, "r²SCAN+rVV10": 0.34, "optB88-vdW": 0.53, "RPBE": 0.87, "range": "0.53 eV, 96% of their mean size (0.19 eV without RPBE)", "signs": "agree"}, "rates": {"about": "By transition-state theory, at kT/h over the highest in free energy of the top and the two sides, with no tunnelling, diffusion or count of equivalent paths. Where two fragments meet, a constant is per site, and is to be multiplied by both coverages. The adsorbate's atoms vibrate harmonically on a rigid slab, with imaginary modes and those under 50 cm⁻¹ raised to that, which understates the entropy of what is loosely bound.", "°C": [200, 300, 400], "forward": {"rev-vdW-DF2_zero_point_change_to_the_top_eV": -0.18, "rev-vdW-DF2_prefactor_over_the_top_at_300_°C_per_s": "8.2e+11", "log10_rate_constant_per_s": {"rev-vdW-DF2": [-3.9, -1.1, 0.9], "r²SCAN+rVV10": [-4.2, -1.3, 0.7], "optB88-vdW": [-5.1, -2.1, 0.0], "RPBE": [-7.4, -4.0, -1.6], "range": [3.5, 2.9, 2.5], "range_without_RPBE": [1.2, 1.0, 0.9]}}, "backward": {"rev-vdW-DF2_zero_point_change_to_the_top_eV": -0.05, "rev-vdW-DF2_prefactor_over_the_top_at_300_°C_per_s": "8.8e+12", "log10_rate_constant_per_s": {"rev-vdW-DF2": [0.7, 2.9, 4.4], "r²SCAN+rVV10": [-1.0, 1.5, 3.3], "optB88-vdW": [0.1, 2.4, 4.0], "RPBE": [1.5, 3.6, 5.0], "range": [2.5, 2.1, 1.7], "range_without_RPBE": [1.7, 1.4, 1.1]}}}, "in_rev-vdW-DF2": {"apart": {"Co(iPr-amd)*": "Co to 4 Co and 6 Si; N to 1 Si", "Co(CH3CH(CH3)NC(CH2)NCH(CH3)CH3)*": "Co to 4 Co and 5 Si; N to 1 Co and 1 Si; N to 1 Si", "H*": "H to 1 Co and 1 Si"}, "along_the_path": {"before": {"eV_against_the_top_on_the_structures_mesh": -0.09, "parting_C2–H5_Å": 1.17, "bonded": "Co to 4 Co and 6 Si; C to 1 Co; H to 1 Co; C to 1 Co and 1 Si; N to 1 Si (×2)"}, "top": {"eV_against_the_top_on_the_structures_mesh": 0.0, "parting_C2–H5_Å": 1.49, "bonded": "Co to 4 Co and 6 Si; C to 1 Co; H to 1 Co; C to 1 Co and 1 Si; N to 1 Si (×2)"}, "after": {"eV_against_the_top_on_the_structures_mesh": -0.19, "parting_C2–H5_Å": 2.18, "bonded": "Co to 3 Co and 6 Si; C to 1 Co; H to 1 Co and 1 Si; C to 1 Co and 1 Si; N to 1 Si (×2)"}}, "at_the_top": {"bonds_to_the_slab_Å": {"Co1–Si(s)": [2.31, 2.36, 2.37, 2.43, 2.45, 2.48], "Co1–Co(s)": [2.54, 2.59, 2.74, 2.75], "C2–Co(s)": [2.14], "H5–Co(s)": [1.56], "C6–Co(s)": [2.07], "C6–Si(s)": [2.39], "N7–Si(s)": [1.82], "N18–Si(s)": [1.93]}, "own_bonds_Å": {"C2–C6": 1.43, "C6–N7": 1.42, "N7–C8": 1.48, "C8–C10": 1.53, "C8–C14": 1.53, "Co1–N18": 2.07, "C6–N18": 1.46, "N18–C19": 1.51, "C19–C21": 1.52, "C19–C25": 1.52}, "bader_charge_e": -1.48, "bader_charges_e": {"Co1": -0.09, "C2": -0.09, "C6": 0.53, "N7": -1.33, "C8": 0.34, "C10": 0.02, "C14": 0.02, "N18": -1.23, "C19": 0.3, "C21": 0.01, "C25": 0.01}, "work_function_eV": {"clean": 5.1, "with_it": 4.17}, "d_band_centre_of_the_bonded_atoms_when_clean_eV": -1.3, "largest_move_of_a_slab_atom_Å": 0.42, "wavenumbers_cm-1": "740i 61 78 85 100 113 130 165 177 189 201 216 220 226 241 253 258 270 298 313 358 393 397 416 442 450 516 586 596 674 811 826 851 883 898 905 921 928 932 955 1015 1081 1091 1102 1118 1120 1149 1153 1180 1275 1301 1310 1311 1329 1340 1346 1364 1366 1416 1418 1420 1424 1432 1435 1440 1446 1457 1742 2827 2902 2914 2922 2935 2948 2978 2987 2989 3004 3010 3012 3018 3018 3024 3077", "structure_Å": "Co1 0.00 0.00 -0.06; C2 -2.38 1.86 2.29; H3 -3.33 1.61 2.75; H4 -1.90 2.77 2.68; H5 -2.98 2.57 1.12; C6 -1.51 0.77 1.94; N7 -1.89 -0.59 2.12; C8 -2.75 -1.00 3.25; H9 -3.79 -0.66 3.08; C10 -2.25 -0.44 4.58; H11 -2.92 -0.77 5.39; H12 -1.24 -0.81 4.80; H13 -2.22 0.66 4.60; C14 -2.75 -2.53 3.30; H15 -3.09 -2.96 2.35; H16 -1.73 -2.90 3.50; H17 -3.42 -2.88 4.10; N18 -0.10 1.05 1.71; C19 0.73 0.89 2.97; H20 0.00 1.07 3.79; C21 1.29 -0.52 3.15; H22 1.73 -0.62 4.15; H23 0.51 -1.28 3.02; H24 2.09 -0.72 2.41; C25 1.80 1.96 3.07; H26 2.58 1.84 2.30; H27 1.38 2.97 2.97; H28 2.30 1.89 4.05; Co(s) -1.07 -1.52 -1.80; Co(s) 1.10 1.54 -1.83; Si(s) 1.18 -0.84 -1.94; Si(s) -1.14 0.83 -1.89; Co(s) -2.25 1.57 0.17; Co(s) 2.24 -1.58 -0.04; Si(s) -2.26 -0.86 0.36; Si(s) 0.02 2.33 0.28; Si(s) 0.10 -2.42 -0.01; Si(s) 2.38 0.68 -0.18"}}, "notes": ["Whatever has over nine atoms other than H is in a wider cell than the rest. Each energy is taken against its own cell's clean slab."], "run_times": ["a search for a fragment's poses with the learned potential PET-MAD (148 atoms): 1,819 s on 16 vCPUs (AMD EPYC).", "a search for a step's saddles with the learned potential PET-MAD (148 atoms): 3,936 s on 16 vCPUs (AMD EPYC).", "rev-vdW-DF2 search for a saddle and its ends in our DFT code, with the learned potential PET-MAD choosing the steps, 2 runs (148 atoms): 871 to 1,813 s each on 16 vCPUs (AMD EPYC, Intel Xeon).", "rev-vdW-DF2 relaxation of a slab in our DFT code (120 atoms): 55 s on 16 vCPUs (AMD EPYC).", "rev-vdW-DF2 single point on a slab in our DFT code, with a search for lower electronic states, 3 runs (120 to 148 atoms): 35 to 497 s each on 16 vCPUs (AMD EPYC).", "r²SCAN+rVV10 single point on a slab in our DFT code, with a search for lower electronic states, 2 runs (120 to 148 atoms): 339 to 595 s each on 16 vCPUs (Intel Xeon).", "optB88-vdW single point on a slab in our DFT code, with a search for lower electronic states, 2 runs (120 to 148 atoms): 44 to 109 s each on 16 vCPUs (AMD EPYC, Intel Xeon).", "RPBE single point on a slab in our DFT code, with a search for lower electronic states, 2 runs (120 to 148 atoms): 51 to 92 s each on 16 vCPUs (Intel Xeon).", "searches for saddles and their ends with a learned potential, and not DFT (148 atoms): 43 s on one shared H100.", "rev-vdW-DF2 force constants of an adsorbate by finite differences in our DFT code, 5 runs (148 atoms): 830 to 1,788 s each on 16 vCPUs (AMD EPYC, Intel Xeon)."]}